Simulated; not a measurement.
{"formula": "Mg3HfZr3", "space_group": "P6_3/m", "property": "optical response and colour of a metal", "method": {"name": "r²SCAN", "program": "dft", "known_error": "In our tests on 21 metals, its reflectance near 633 nm missed the measured one by 4 percentage points in the median, but by 19 to 28 in copper, TiN and AuAl₂, and in an earlier test by 38 in VN."}, "notes": ["The spectrum is that of independent particles, without local fields or spin–orbit coupling. The free electrons' damping isn't calculated, but taken as 0.1 eV. The transitions between bands are smeared by 0.1 eV, and their lifetimes, which would smooth peaks and dips, are left out.", "A reflectance is a flat surface's at normal incidence, and the colour is that of its mirror reflection in daylight. They and ε are means over polarisations. The film is free-standing and has that mean ε, and the sunlight is AM1.5G. The sphere is far smaller than the wavelength, and a value for a range is a mean over photon energy. The dip is the lowest clear local minimum from 390 to 750 nm, and its place is only rough.", "The lowest plasmon is taken as the first energy at which ε₁ rises through zero with an ε₂ under 2, or under 5 if that zero is sharp. The strongest peak of energy loss can lie far higher. Over 8 eV ε₁ often grazes zero, so the plasmon can be many eV wide, and another zero could have counted. Its energy hasn't been tested against measurement."], "values": {"unscreened_plasma_energy_of_free_electrons_eV": 2.02, "least_unscreened_plasma_energy_over_polarisations_eV": 1.68, "polarisation_of_plasmon_and_onset": "along c", "lowest_plasmon_eV": 14.07, "interband_onset_eV": null, "reflectance_percent": {"450 nm": 59, "550 nm": 56, "633 nm": 54, "650 nm": 54}, "permittivity_at_633_nm": {"ε1": 1.4, "ε2": 22}, "dip_in_reflectance": {"wavelength_nm": 650, "reflectance_percent": 54}, "interband_ε2": {"0.5 eV": 58, "0.75 eV": 60, "1 eV": 48, "1.25 eV": 36, "1.5 eV": 30, "2 eV": 22, "3 eV": 16, "5 eV": 4.9}, "colour_CIELAB": {"L*": 80, "a*": -1, "b*": -3, "C*": 3}, "sunlight_absorbed_by_an_opaque_piece_percent": 40, "daylight_through_a_10_nm_film_percent": 19, "width_of_hyperbolic_range_eV": 0.0, "absorption_of_a_small_sphere_in_water_um2_per_um3": {"400 to 700 nm": 13, "700 to 1350 nm": 4.7}, "mean_interband_ε2_from_800_to_2500_nm": 46}, "structure": {"cell": {"a": 8.53, "c": 4.991}, "sites": [["Mg", "6h", 0.0487, 0.2375, 0.25], ["Hf", "2c", "1/3", "2/3", 0.25], ["Zr", "6h", 0.4741, 0.3743, 0.25]], "relaxed_in": "r²SCAN", "starting_structure": "a calculated one from the Alexandria database"}, "ground_state": {"method": "r²SCAN", "program": "dft", "energy_above_hull_meV_per_atom": 54, "magnetic_order": "none"}, "notes_on_the_results": {"notes": ["The free electrons' plasma energy is 2.02 eV (1.7 across c and 2.6 along c). The plasmon is given for light polarised along c, where the crystal conducts best. That polarisation's ε₁ first rises through zero at 0.54 eV, but with an ε₂ of 61 that is too damped to count as a plasmon. The lowest zero that is sharp, or has little loss, is the plasmon at 14.07 eV.", "For light polarised along c, the ε₂ of the transitions between bands is already over 1 at 0.3 eV, the lowest energy that is looked at, so no onset is given. A clear window, in which it stays under 1 just above the plasmon, is looked for only where the plasmon lies under 5 eV.", "At 633 nm, by axis, ε is 2.5 + 20i across c and −0.72 + 26i along c. Depending on the polarisation, it reflects 52% across c and 58% along c, a contrast of 7 points by the unrounded values.", "The absorption of a small sphere of it in water has no strong, clear peak between 0.5 and 5 eV, but rises to 103 μm² per μm³ by 5 eV. The sphere's plasmon needs ε₁ near −3.5 and a small ε₂.", "From 1.76 eV to 2.39 eV, ε₁ is negative for one polarisation and positive for another, and that is the widest of several such stretches. But to count as hyperbolic it has to be larger in size than ε₂ in both, and no such range is 0.05 eV wide. Within that stretch it comes nearest at 2.09 eV, where ε is 2.1 + 21i across c and −2.9 + 28i along c."]}, "run_times": {"this_property": ["r²SCAN single point with independent-particle optics (14 atoms, 225 k-points, 222 bands, k·p interpolation between the k-points): 3.0 min on 4 vCPUs (Intel Xeon)."]}}